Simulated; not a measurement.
{"formula": "MnInWO6", "space_group": "P4_2nm", "property": "electric field gradients and quadrupole couplings", "method": {"name": "r²SCAN+U (U = 1.7 eV on Mn and 3 eV on W)", "program": "dft", "known_error": "In our tests on 74 crystals, none a known magnet or with a U, 83 quadrupole couplings lay typically 10% from the measured ones, but small ones can be far off, and in four salts with nearly degenerate d orbitals Fe's Mössbauer splittings were mostly 1.6 to 3 times too large."}, "notes": ["The gradients are for atoms at rest. Vzz is the tensor's principal value of largest size. A coupling is the size of eQVzz/h, for the isotope's tabulated quadrupole moment Q (Stone, IAEA, INDC(NDS)-0833, 2021). A site's number counts its element's sites in the structure's order.", "Spin–orbit coupling is left out, which can move the gradients at and beside In and W. In our tests it moved some heavy elements' by next to nothing, and Bi's in Bi₂Se₃ by over half.", "We haven't compared a gradient at W with measurement, so the known error doesn't cover it.", "The gradients are those of the magnetic state, whose order, uneven filling of the orbitals or slight distortion can give a site a gradient or an asymmetry that the structure's symmetry forbids. Where it makes a site's atoms differ, the largest is given. An NQR line leaves out the hyperfine field of that order, which would split it.", "The remaining notes are on the crystal's structure and ground state.", "In our tests on oxides, the gap in r²SCAN with a U missed measured ones by 0.5 eV on average, and was about as often too wide as too narrow.", "r²SCAN+U can choose the wrong magnetic order, or give one to a crystal that really has none."], "caution": "Some of these results are doubtful; see the notes after them.", "values": {"sites": {"Mn": {"Vzz_1e21_V_per_m2": -9.41, "asymmetry": 0.22, "isotope": "55Mn", "quadrupole_coupling_size_MHz": 75.1, "highest_NQR_line_MHz": 22.3}, "In": {"Vzz_1e21_V_per_m2": -2.7, "asymmetry": 0.68, "Vzz_axis": "along c", "isotope": "115In", "quadrupole_coupling_size_MHz": 50.5, "highest_NQR_line_MHz": 8.09}, "W": {"Vzz_1e21_V_per_m2": -19.1, "asymmetry": 0.48}, "O1": {"Vzz_1e21_V_per_m2": -5.36, "asymmetry": 0.99, "isotope": "17O", "quadrupole_coupling_size_MHz": 3.31, "highest_NQR_line_MHz": 0.878}, "O2": {"Vzz_1e21_V_per_m2": -3.42, "asymmetry": 0.6, "isotope": "17O", "quadrupole_coupling_size_MHz": 2.12, "highest_NQR_line_MHz": 0.599}, "O3": {"Vzz_1e21_V_per_m2": -6.96, "asymmetry": 0.42, "isotope": "17O", "quadrupole_coupling_size_MHz": 4.31, "highest_NQR_line_MHz": 1.25}}}, "structure": {"cell": {"a": 4.771, "c": 9.17}, "sites": [["Mn", "2a", 0, 0, 0], ["In", "2a", 0, 0, 0.3316], ["W", "2a", 0, 0, 0.6652], ["O", "4c", 0.1807, 0.1807, 0.8342], ["O", "4c", 0.1936, 0.1936, 0.5222], ["O", "4c", 0.209, 0.209, 0.1587]], "relaxed_in": "r²SCAN+U (U = 1.7 eV on Mn and 3 eV on W)", "starting_structure": "a calculated one from the Alexandria database"}, "ground_state": {"method": "r²SCAN+U", "program": "dft", "energy_above_hull_meV_per_atom": 59, "magnetic_order": "ferromagnetic"}, "notes_on_the_results": {"notes": ["By Löwdin's projections, In's p orbital along the axis of Vzz holds 0.41 electrons, and the two across it 0.39 each on average. These counts move charge from anions to cations, so they compare only between sites with like neighbours, and to about 0.03 electron. In our tests an imbalance of under 0.2 electron followed the gradient poorly.", "Where the asymmetry is near 1, Vzz's sign and axis say little.", "The remaining notes are on the crystal's structure and ground state.", "The electrons with a U may settle in several states, and this is the lowest that a search found in this cell."]}, "run_times": {"this_property": ["r²SCAN+U single point with electric field gradients (18 atoms, 200 k-points, spin-polarised): 1.7 min on 4 vCPUs (AMD EPYC).", "r²SCAN+U single point (18 atoms, 200 k-points, spin-polarised): 1.7 min on 4 vCPUs (AMD EPYC).", "Together these used 13 vCPU-minutes."]}}